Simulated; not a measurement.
{"series": "On LaF₃(0001), one La atom takes one OH after another", "what_changes": "their number", "about": "These values are gathered from the members' own records, and the series may have further members that aren't given here. A pair of members is compared in the methods that have both. The methods disagree on it if two put it in opposite orders, each by more than any stated margin, and it's otherwise too close to tell if one is within that margin. Signs are counted likewise. A percentage is null where the mean size is within the margin. Agreement between methods doesn't show that they're right.", "quantities": [{"quantity": "the energy to take up the last ligand from its acid, in eV", "methods_and_checks": ["A model of a step in thermal atomic layer etching. Materials and reagents are varied systematically, so this pair needn't be a known or workable etch. Each value is the energy of its equation's right side less the left, so a large positive one is a very unfavourable step. What isn't in square brackets is a gas. Each gas is the one written molecule, though some would condense or form dimers, as those of Al and Ga do strongly. Plane-wave PAW DFT, with no zero-point terms. Learned potentials proposed the structures, r²SCAN+rVV10 converged them, and any other method is a single point on those. RPBE has no dispersion term, so can put a state that dispersion binds, as it does a large adsorbed molecule, far too high. This sort missed our check against the temperatures at which chlorosilanes and TiCl₄ begin to etch fluoride powders, which tests only an order. Over 17 cases, the energy of an atom's whole removal from one flat face in r²SCAN+rVV10 put 28 of 38 like pairs (74%) in the measured order, where the mark was 75% and chance gives 50%. Those cases rest on seven slabs, and no other ligand or sort of surface was tested. With two or more ligands on the atom, one search alone can miss a far lower form. "], "members": [{"member": "1", "note": "[surface] + H₂O → [La with 1 OH] + HF.", "r²SCAN+rVV10": 0.63, "HSE06-D3(BJ)": 0.58, "rev-vdW-DF2": 0.58, "RPBE": 0.68, "ωB97M-V": 0.56}, {"member": "2", "note": "[La with 1 OH] + H₂O → [La with 2 OH] + HF.", "r²SCAN+rVV10": 0.61, "HSE06-D3(BJ)": 0.56, "rev-vdW-DF2": 0.58, "RPBE": 0.67, "ωB97M-V": 0.57}, {"member": "3", "note": "[La with 2 OH] + H₂O → [La with 3 OH] + HF.", "r²SCAN+rVV10": 0.74, "HSE06-D3(BJ)": 0.68, "rev-vdW-DF2": 0.7, "RPBE": 0.79, "ωB97M-V": 0.71}], "agreement": {"margin": 0.03, "all methods but RPBE": {"on_each_member's_sign": {"agree": 3, "disagree": 0}, "on_each_pair's_order": {"agree": 2, "disagree": 0, "too_close_to_tell": 1}}, "all methods": {"on_each_member's_sign": {"agree": 3, "disagree": 0}, "on_each_pair's_order": {"agree": 2, "disagree": 0, "too_close_to_tell": 1}}, "HSE06-D3(BJ) against r²SCAN+rVV10": {"on_each_member's_sign": {"agree": 3, "disagree": 0}, "on_each_pair's_order": {"agree": 2, "disagree": 0, "too_close_to_tell": 1}, "mean_difference": -0.0533, "mean_absolute_difference_as_percent_of_the_mean_size": 8.1, "mean_absolute_difference_in_changes_between_members_as_percent_of_their_mean_size": 7.7}, "rev-vdW-DF2 against r²SCAN+rVV10": {"on_each_member's_sign": {"agree": 3, "disagree": 0}, "on_each_pair's_order": {"agree": 2, "disagree": 0, "too_close_to_tell": 1}, "mean_difference": -0.04, "mean_absolute_difference_as_percent_of_the_mean_size": 6.1, "mean_absolute_difference_in_changes_between_members_as_percent_of_their_mean_size": 15.4}, "ωB97M-V against r²SCAN+rVV10": {"on_each_member's_sign": {"agree": 3, "disagree": 0}, "on_each_pair's_order": {"agree": 2, "disagree": 0, "too_close_to_tell": 1}, "mean_difference": -0.0467, "mean_absolute_difference_as_percent_of_the_mean_size": 7.1, "mean_absolute_difference_in_changes_between_members_as_percent_of_their_mean_size": 30.8}, "RPBE against r²SCAN+rVV10": {"on_each_member's_sign": {"agree": 3, "disagree": 0}, "on_each_pair's_order": {"agree": 2, "disagree": 0, "too_close_to_tell": 1}, "mean_difference": 0.0533, "mean_absolute_difference_as_percent_of_the_mean_size": 8.1, "mean_absolute_difference_in_changes_between_members_as_percent_of_their_mean_size": 7.7}}}, {"quantity": "the energy for the atom to leave with its ligands, in eV", "methods_and_checks": ["A model of a step in thermal atomic layer etching. Materials and reagents are varied systematically, so this pair needn't be a known or workable etch. Each value is the energy of its equation's right side less the left, so a large positive one is a very unfavourable step. What isn't in square brackets is a gas. Each gas is the one written molecule, though some would condense or form dimers, as those of Al and Ga do strongly. Plane-wave PAW DFT, with no zero-point terms. Learned potentials proposed the structures, r²SCAN+rVV10 converged them, and any other method is a single point on those. RPBE has no dispersion term, so can put a state that dispersion binds, as it does a large adsorbed molecule, far too high. This sort missed our check against the temperatures at which chlorosilanes and TiCl₄ begin to etch fluoride powders, which tests only an order. Over 17 cases, the energy of an atom's whole removal from one flat face in r²SCAN+rVV10 put 28 of 38 like pairs (74%) in the measured order, where the mark was 75% and chance gives 50%. Those cases rest on seven slabs, and no other ligand or sort of surface was tested. With two or more ligands on the atom, one search alone can miss a far lower form. "], "members": [{"member": "1", "note": "[La with 1 OH] → [vacancy] + LaF₂(OH).", "r²SCAN+rVV10": 6.39, "HSE06-D3(BJ)": 5.97, "rev-vdW-DF2": 5.42, "RPBE": 3.09, "ωB97M-V": 6.62}, {"member": "2", "note": "[La with 2 OH] → [vacancy] + LaF(OH)₂.", "r²SCAN+rVV10": 6.52, "HSE06-D3(BJ)": 6.11, "rev-vdW-DF2": 5.56, "RPBE": 3.17, "ωB97M-V": 6.73}, {"member": "3", "note": "[La with 3 OH] → [vacancy] + La(OH)₃.", "r²SCAN+rVV10": 6.53, "HSE06-D3(BJ)": 6.14, "rev-vdW-DF2": 5.58, "RPBE": 3.14, "ωB97M-V": 6.73}], "agreement": {"margin": 0.03, "all methods but RPBE": {"on_each_member's_sign": {"agree": 3, "disagree": 0}, "on_each_pair's_order": {"agree": 2, "disagree": 0, "too_close_to_tell": 1}}, "all methods": {"on_each_member's_sign": {"agree": 3, "disagree": 0}, "on_each_pair's_order": {"agree": 2, "disagree": 0, "too_close_to_tell": 1}}, "HSE06-D3(BJ) against r²SCAN+rVV10": {"on_each_member's_sign": {"agree": 3, "disagree": 0}, "on_each_pair's_order": {"agree": 2, "disagree": 0, "too_close_to_tell": 1}, "mean_difference": -0.407, "mean_absolute_difference_as_percent_of_the_mean_size": 6.3, "mean_absolute_difference_in_changes_between_members_as_percent_of_their_mean_size": 21.4}, "rev-vdW-DF2 against r²SCAN+rVV10": {"on_each_member's_sign": {"agree": 3, "disagree": 0}, "on_each_pair's_order": {"agree": 2, "disagree": 0, "too_close_to_tell": 1}, "mean_difference": -0.96, "mean_absolute_difference_as_percent_of_the_mean_size": 14.8, "mean_absolute_difference_in_changes_between_members_as_percent_of_their_mean_size": 14.3}, "ωB97M-V against r²SCAN+rVV10": {"on_each_member's_sign": {"agree": 3, "disagree": 0}, "on_each_pair's_order": {"agree": 2, "disagree": 0, "too_close_to_tell": 1}, "mean_difference": 0.213, "mean_absolute_difference_as_percent_of_the_mean_size": 3.3, "mean_absolute_difference_in_changes_between_members_as_percent_of_their_mean_size": 21.4}, "RPBE against r²SCAN+rVV10": {"on_each_member's_sign": {"agree": 3, "disagree": 0}, "on_each_pair's_order": {"agree": 2, "disagree": 0, "too_close_to_tell": 1}, "mean_difference": -3.35, "mean_absolute_difference_as_percent_of_the_mean_size": 51.6, "mean_absolute_difference_in_changes_between_members_as_percent_of_their_mean_size": 64.3}}}, {"quantity": "the energy of the whole removal from this site, in eV", "methods_and_checks": ["A model of a step in thermal atomic layer etching. Materials and reagents are varied systematically, so this pair needn't be a known or workable etch. Each value is the energy of its equation's right side less the left, so a large positive one is a very unfavourable step. What isn't in square brackets is a gas. Each gas is the one written molecule, though some would condense or form dimers, as those of Al and Ga do strongly. Plane-wave PAW DFT, with no zero-point terms. Learned potentials proposed the structures, r²SCAN+rVV10 converged them, and any other method is a single point on those. RPBE has no dispersion term, so can put a state that dispersion binds, as it does a large adsorbed molecule, far too high. This sort missed our check against the temperatures at which chlorosilanes and TiCl₄ begin to etch fluoride powders, which tests only an order. Over 17 cases, the energy of an atom's whole removal from one flat face in r²SCAN+rVV10 put 28 of 38 like pairs (74%) in the measured order, where the mark was 75% and chance gives 50%. Those cases rest on seven slabs, and no other ligand or sort of surface was tested. With two or more ligands on the atom, one search alone can miss a far lower form. "], "members": [{"member": "1", "note": "[surface] + H₂O → [vacancy] + LaF₂(OH) + HF.", "r²SCAN+rVV10": 7.02, "HSE06-D3(BJ)": 6.55, "rev-vdW-DF2": 6.0, "RPBE": 3.77, "ωB97M-V": 7.18}, {"member": "2", "note": "[surface] + 2 H₂O → [vacancy] + LaF(OH)₂ + 2 HF.", "r²SCAN+rVV10": 7.76, "HSE06-D3(BJ)": 7.25, "rev-vdW-DF2": 6.71, "RPBE": 4.51, "ωB97M-V": 7.87}, {"member": "3", "note": "[surface] + 3 H₂O → [vacancy] + La(OH)₃ + 3 HF.", "r²SCAN+rVV10": 8.51, "HSE06-D3(BJ)": 7.97, "rev-vdW-DF2": 7.44, "RPBE": 5.27, "ωB97M-V": 8.58}], "agreement": {"margin": 0.03, "all methods but RPBE": {"on_each_member's_sign": {"agree": 3, "disagree": 0}, "on_each_pair's_order": {"agree": 3, "disagree": 0}}, "all methods": {"on_each_member's_sign": {"agree": 3, "disagree": 0}, "on_each_pair's_order": {"agree": 3, "disagree": 0}}, "HSE06-D3(BJ) against r²SCAN+rVV10": {"on_each_member's_sign": {"agree": 3, "disagree": 0}, "on_each_pair's_order": {"agree": 3, "disagree": 0}, "mean_difference": -0.507, "mean_absolute_difference_as_percent_of_the_mean_size": 6.5, "mean_absolute_difference_in_changes_between_members_as_percent_of_their_mean_size": 4.7}, "rev-vdW-DF2 against r²SCAN+rVV10": {"on_each_member's_sign": {"agree": 3, "disagree": 0}, "on_each_pair's_order": {"agree": 3, "disagree": 0}, "mean_difference": -1.05, "mean_absolute_difference_as_percent_of_the_mean_size": 13.5, "mean_absolute_difference_in_changes_between_members_as_percent_of_their_mean_size": 3.4}, "ωB97M-V against r²SCAN+rVV10": {"on_each_member's_sign": {"agree": 3, "disagree": 0}, "on_each_pair's_order": {"agree": 3, "disagree": 0}, "mean_difference": 0.113, "mean_absolute_difference_as_percent_of_the_mean_size": 1.5, "mean_absolute_difference_in_changes_between_members_as_percent_of_their_mean_size": 6.0}, "RPBE against r²SCAN+rVV10": {"on_each_member's_sign": {"agree": 3, "disagree": 0}, "on_each_pair's_order": {"agree": 3, "disagree": 0}, "mean_difference": -3.25, "mean_absolute_difference_as_percent_of_the_mean_size": 41.8, "mean_absolute_difference_in_changes_between_members_as_percent_of_their_mean_size": 0.7}}}, {"quantity": "the energy of the whole removal from the bulk crystal, in eV", "methods_and_checks": ["A model of a step in thermal atomic layer etching. Materials and reagents are varied systematically, so this pair needn't be a known or workable etch. Each value is the energy of its equation's right side less the left, so a large positive one is a very unfavourable step. What isn't in square brackets is a gas. Each gas is the one written molecule, though some would condense or form dimers, as those of Al and Ga do strongly. Plane-wave PAW DFT, with no zero-point terms. Learned potentials proposed the structures, r²SCAN+rVV10 converged them, and any other method is a single point on those. RPBE has no dispersion term, so can put a state that dispersion binds, as it does a large adsorbed molecule, far too high. This sort missed our check against the temperatures at which chlorosilanes and TiCl₄ begin to etch fluoride powders, which tests only an order. Over 17 cases, the energy of an atom's whole removal from one flat face in r²SCAN+rVV10 put 28 of 38 like pairs (74%) in the measured order, where the mark was 75% and chance gives 50%. Those cases rest on seven slabs, and no other ligand or sort of surface was tested. With two or more ligands on the atom, one search alone can miss a far lower form. "], "members": [{"member": "1", "note": "[La's share of the crystal] + H₂O → LaF₂(OH) + HF.", "r²SCAN+rVV10": 5.28, "HSE06-D3(BJ)": 5.08, "rev-vdW-DF2": 4.61, "RPBE": 3.1, "ωB97M-V": 5.41}, {"member": "2", "note": "[La's share of the crystal] + 2 H₂O → LaF(OH)₂ + 2 HF.", "r²SCAN+rVV10": 6.02, "HSE06-D3(BJ)": 5.78, "rev-vdW-DF2": 5.32, "RPBE": 3.85, "ωB97M-V": 6.1}, {"member": "3", "note": "[La's share of the crystal] + 3 H₂O → La(OH)₃ + 3 HF.", "r²SCAN+rVV10": 6.77, "HSE06-D3(BJ)": 6.5, "rev-vdW-DF2": 6.05, "RPBE": 4.61, "ωB97M-V": 6.81}], "agreement": {"margin": 0.03, "all methods but RPBE": {"on_each_member's_sign": {"agree": 3, "disagree": 0}, "on_each_pair's_order": {"agree": 3, "disagree": 0}}, "all methods": {"on_each_member's_sign": {"agree": 3, "disagree": 0}, "on_each_pair's_order": {"agree": 3, "disagree": 0}}, "HSE06-D3(BJ) against r²SCAN+rVV10": {"on_each_member's_sign": {"agree": 3, "disagree": 0}, "on_each_pair's_order": {"agree": 3, "disagree": 0}, "mean_difference": -0.237, "mean_absolute_difference_as_percent_of_the_mean_size": 3.9, "mean_absolute_difference_in_changes_between_members_as_percent_of_their_mean_size": 4.7}, "rev-vdW-DF2 against r²SCAN+rVV10": {"on_each_member's_sign": {"agree": 3, "disagree": 0}, "on_each_pair's_order": {"agree": 3, "disagree": 0}, "mean_difference": -0.697, "mean_absolute_difference_as_percent_of_the_mean_size": 11.6, "mean_absolute_difference_in_changes_between_members_as_percent_of_their_mean_size": 3.4}, "ωB97M-V against r²SCAN+rVV10": {"on_each_member's_sign": {"agree": 3, "disagree": 0}, "on_each_pair's_order": {"agree": 3, "disagree": 0}, "mean_difference": 0.0833, "mean_absolute_difference_as_percent_of_the_mean_size": 1.4, "mean_absolute_difference_in_changes_between_members_as_percent_of_their_mean_size": 6.0}, "RPBE against r²SCAN+rVV10": {"on_each_member's_sign": {"agree": 3, "disagree": 0}, "on_each_pair's_order": {"agree": 3, "disagree": 0}, "mean_difference": -2.17, "mean_absolute_difference_as_percent_of_the_mean_size": 36.0, "mean_absolute_difference_in_changes_between_members_as_percent_of_their_mean_size": 1.3}}}]}